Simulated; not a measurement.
{"formula": "FePt12Zn3", "space_group": "P4/mmm", "property": "electric field gradients and quadrupole couplings", "method": {"name": "r²SCAN", "program": "dft", "known_error": "These runs use the DFT code's usual PAW data, as the ground state did."}, "notes": ["The gradients are for atoms at rest. Vzz is the tensor's principal value of largest size. A coupling is the size of eQVzz/h, for the isotope's tabulated quadrupole moment Q (Stone, IAEA, INDC(NDS)-0833, 2021). A site's number counts its element's sites in the structure's order.", "Spin–orbit coupling is left out, which can move the gradients at and beside Pt. In our tests it moved some heavy elements' by next to nothing, and Bi's in Bi₂Se₃ by over half.", "The gradients are those of the magnetic state, whose order, uneven filling of the orbitals or slight distortion can give a site a gradient or an asymmetry that the structure's symmetry forbids. Where it makes a site's atoms differ, the largest is given. An NQR line leaves out the hyperfine field of that order, which would split it.", "The remaining notes are on the crystal's structure and ground state.", "r²SCAN can give a metal moments that are too large, or that the real one lacks, and can choose the wrong order."], "caution": "Some of these results are doubtful; see the notes after them.", "structure": {"cell": {"a": 3.897, "c": 15.532}, "sites": [["Fe", "1a", 0, 0, 0], ["Pt", "1c", 0.5, 0.5, 0], ["Pt", "1d", 0.5, 0.5, 0.5], ["Pt", "2h", 0.5, 0.5, 0.249], ["Pt", "4i", 0, 0.5, 0.123], ["Pt", "4i", 0, 0.5, 0.3747], ["Zn", "1b", 0, 0, 0.5], ["Zn", "2g", 0, 0, 0.2505]], "relaxed_in": "r²SCAN", "starting_structure": "a calculated one from the Alexandria database"}, "values": {"sites": {"Fe": {"Vzz_1e21_V_per_m2": null}, "Pt1": {"Vzz_1e21_V_per_m2": -7.89, "asymmetry": 0.0, "Vzz_axis": "along c"}, "Pt2": {"Vzz_1e21_V_per_m2": -8.21, "asymmetry": 0.0, "Vzz_axis": "along c"}, "Pt3": {"Vzz_1e21_V_per_m2": -7.79, "asymmetry": 0.0, "Vzz_axis": "along c"}, "Pt4": {"Vzz_1e21_V_per_m2": -8.27, "asymmetry": 0.06, "Vzz_axis": "at right angles to c"}, "Pt5": {"Vzz_1e21_V_per_m2": -8.12, "asymmetry": 0.02, "Vzz_axis": "at right angles to c"}, "Zn1": {"Vzz_1e21_V_per_m2": -0.06, "asymmetry": 0.0, "isotope": "67Zn", "quadrupole_coupling_size_MHz": 0.174, "highest_NQR_line_MHz": 0.052}, "Zn2": {"Vzz_1e21_V_per_m2": 0.18, "asymmetry": 0.0, "isotope": "67Zn", "quadrupole_coupling_size_MHz": 0.531, "highest_NQR_line_MHz": 0.159}}}, "ground_state": {"method": "r²SCAN", "program": "dft", "energy_above_hull_meV_per_atom": 0, "magnetic_order": "antiferromagnetic", "kind_of_order_is_decided_in_this_method": false}, "notes_on_the_results": {"notes": ["In 10²¹ V/m², Vzz comes out as +0.36 (asymmetry 0.00) at Fe. That isn't given as a value, since it changes much with the k-points.", "By Löwdin's projections in the DFT code, Pt2's d orbitals hold 9.04 electrons, and dxy + dx²−y² − (dxz + dyz)/2 − dz² is +0.12, with z along the axis of Vzz; Pt4's d orbitals hold 9.02 electrons, and dxy + dx²−y² − (dxz + dyz)/2 − dz² is +0.08, with z along the axis of Vzz; Pt5's d orbitals hold 9.05 electrons, and dxy + dx²−y² − (dxz + dyz)/2 − dz² is +0.12, with z along the axis of Vzz. These counts move charge from anions to cations, so they compare only between sites with like neighbours, and to about 0.03 electron. A positive imbalance makes Vzz more positive, but uneven p orbitals, which aren't counted, often outweigh it.", "The gradient at Pt1, Pt2, Pt3, Pt4 and Pt5 is what is left of large parts that cancel.", "At Zn1 and Zn2, a coarser mesh of k-points may change the gradient by up to a quarter, or by 0.04 × 10²¹ V/m² where it is small.", "We haven't compared a gradient at Pt1, Pt2, Pt3, Pt4 and Pt5 with measurement, so the known error doesn't cover it.", "The remaining notes are on the crystal's structure and ground state.", "The magnetic order is undecided, since the lowest states are too close to rank with confidence."]}, "run_times": {"this_property": ["r²SCAN single point with electric field gradients (32 atoms, 242 k-points, spin-polarised): 5.2 min on 16 vCPUs (Intel Xeon).", "r²SCAN single point with electric field gradients on a coarser k-mesh as a check, 3 runs (32 atoms, 128 k-points, spin-polarised): 62 s to 1.9 min each on 16 vCPUs (Intel Xeon), summing to 4.5 min.", "r²SCAN search for the lowest filling of the orbitals with electric field gradients on a coarser k-mesh as a check (32 atoms, 128 k-points, spin-polarised): 2.5 min on 16 vCPUs (Intel Xeon).", "r²SCAN single point (32 atoms, 576 k-points, spin-polarised): 2.0 min on 16 vCPUs (AMD EPYC).", "Together these used 3.8 vCPU-hours."]}}